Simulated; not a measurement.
{"formula": "Cu2InAlSeS3", "space_group": "P1", "property": "relaxed structure and formation energy", "method": {"name": "r²SCAN", "program": "dft", "known_error": "On compounds other than oxides and halides in our tests, it missed measured formation enthalpies by 0.06 eV per atom and volumes by 1.6% on average. Its competing phases and elements may have used any of our builds. Put on one zero, their energies agreed within 0.13 meV per atom in nine of ten, but about one magnetic run in fifty ended in another state."}, "notes": ["A learned potential took the relaxation's first steps, and DFT finished it. No distortion of lower symmetry was looked for, except any that an order of spins or orbitals brings, so the crystal may be unstable against one.", "The hull is built from a list of measured and predicted phases of these elements, in the same method. Most of those were relaxed by a learned potential and then loosely by DFT, which in a few left the potential's cell as it was.", "In our tests the cohesive energies of 22 transition metals missed by 0.4 eV per atom on average, and a compound carries its elements' errors in proportion.", "A label such as Cu1 counts that element's sites, in the structure's order.", "Our list of phases has no other structure of this formula, so none was compared.", "r²SCAN puts Cu's and Ag's filled d levels too high, so such a compound's gap is typically 0.6 to 1.1 eV too narrow, and can close."], "structure": {"cell": {"a": 5.475, "b": 5.48, "c": 6.693, "alpha": 113.85, "beta": 114.16, "gamma": 90.2}, "sites": [["Cu", "1a", 0, 0, 0], ["Cu", "1a", 0.2052, 0.7333, 0.4714], ["In", "1a", 0.7319, 0.26, 0.4843], ["Al", "1a", 0.4743, 0.516, 0.9921], ["Se", "1a", 0.5916, 0.1204, 0.7517], ["S", "1a", 0.1283, 0.6495, 0.753], ["S", "1a", 0.3371, 0.392, 0.2228], ["S", "1a", 0.8527, 0.8568, 0.2224]], "relaxed_in": "r²SCAN", "before_relaxation": {"source": "a calculated one from the Open Quantum Materials Database", "space_group": "P1", "cell": {"a": 5.51, "b": 5.521, "c": 6.726, "alpha": 113.87, "beta": 114.16, "gamma": 90.26}, "sites": [["Cu", "1a", 0, 0, 0], ["Cu", "1a", 0.2109, 0.7353, 0.4739], ["In", "1a", 0.7358, 0.2615, 0.4847], ["Al", "1a", 0.4762, 0.5177, 0.9941], ["Se", "1a", 0.5946, 0.1221, 0.7534], ["S", "1a", 0.132, 0.6529, 0.7552], ["S", "1a", 0.3377, 0.392, 0.2233], ["S", "1a", 0.8567, 0.8566, 0.2237]]}}, "values": {"formation_energy_eV_per_atom": -0.76, "energy_above_hull_meV_per_atom": 25, "cohesive_energy_eV_per_atom": 3.91, "band_gap_eV": 1.03, "gap_is_direct": true, "least_direct_gap_eV": 1.03, "density_g_per_cm3": 4.49, "volume_Å3_per_atom": 20.52, "magnetic_order": "none", "dimensions_of_bonding": 3, "is_polar": true, "nearest_neighbours_Å": {"Al–S": 2.27, "Cu–S": 2.29, "Al–Se": 2.39, "In–S": 2.48}, "neighbours": {"Cu1 and Cu2": "3 S at 2.29 to 2.33 Å and 1 Se at 2.45 to 2.46 Å [CuS₃Se tetrahedron, angles 99 to 116°]", "In": "3 S (1 at 2.48 and 2 at 2.49 Å) and 1 Se at 2.57 Å [InS₃Se tetrahedron]", "Al": "3 S (1 at 2.27 and 2 at 2.28 Å) and 1 Se at 2.39 Å [AlS₃Se tetrahedron, angles 106 to 113°]", "Se": "1 Al at 2.39 Å, 2 Cu at 2.45 and 2.46 Å and 1 In at 2.57 Å", "S1, S2 and S3": "1 Al at 2.27 to 2.28 Å, 2 Cu at 2.29 to 2.33 Å and 1 In at 2.48 to 2.49 Å"}, "shortest_distances_of_other_pairs_Å": {"Cu–In": 3.71, "Cu–Al": 3.72, "Cu–Cu": 3.77, "In–Al": 3.84}, "lowest_mixture_of_other_formulas": [{"formula": "CuAlS2", "space_group": "I-42d", "share_of_atoms": 0.5, "formation_energy_eV_per_atom": -0.971, "structure_is_from": "the Materials Project"}, {"formula": "CuInS2", "space_group": "I-42d", "share_of_atoms": 0.25, "formation_energy_eV_per_atom": -0.64, "structure_is_from": "the Materials Project"}, {"formula": "CuInSe2", "space_group": "I-42d", "share_of_atoms": 0.25, "formation_energy_eV_per_atom": -0.559, "structure_is_from": "the Materials Project"}], "energy_above_that_mixture_meV_per_atom": 25}, "notes_on_the_results": {"notes": ["Through its 1 Se and 3 S, each Cu shares corners with 4 Cu (Cu–S/Se–Cu 109 to 115°), 4 In and 4 Al. Through its 1 Se and 3 S, In shares corners with 8 Cu and 4 Al. Through its 1 Se and 3 S, Al shares corners with 8 Cu and 4 In.", "The formation energy is relative to fcc Cu, tetragonal In, fcc Al, trigonal Se and orthorhombic S₈.", "No moments survive from a start with parallel spins.", "The band gap is direct, at Γ."]}, "run_times": {"relaxation_and_ground_state": ["The learned potential PET-MAD, first guess at the structure, which DFT may not use (8 atoms): 18 s on 4 vCPUs (AMD EPYC).", "r²SCAN single point (8 atoms, 72 k-points, spin-polarised): 12 s on 16 vCPUs (Intel Xeon).", "r²SCAN single point (8 atoms, 294 k-points): 27 s on 4 vCPUs (AMD EPYC 9R45).", "r²SCAN relaxation (8 atoms, 72 k-points, 5 steps): 52 s on 4 vCPUs (AMD EPYC 7R43).", "r²SCAN single point with band energies, 2 runs (8 atoms, 72 k-points): 14 s (bands at 7 k-points) and 52 s (bands at 202 k-points) on 4 vCPUs (Intel Xeon).", "Together these used 14 vCPU-minutes."]}}